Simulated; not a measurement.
{"formula": "Ba3Au2In", "space_group": "P4/mmm", "property": "Mössbauer parameters", "of": {"nucleus": "197Au"}, "method": {"name": "r²SCAN", "program": "dft", "known_error": "Those of linear gold(I) were 11 to 38% too small, and those of square-planar gold(III) up to 1.9 mm/s off, most of all where the measured one is near zero."}, "notes": ["Spin–orbit coupling is left out, which can move the gradients at and beside Au and In. In our tests it moved some heavy elements' by next to nothing, and Bi's in Bi₂Se₃ by over half.", "The line was fitted to shifts from −1.47 to +2.45 mm/s, so one outside that range may be further off."], "structure": {"cell": {"a": 4.017, "c": 12.615}, "sites": [["Ba", "1a", 0, 0, 0], ["Ba", "2g", 0, 0, 0.3157], ["Au", "2h", 0.5, 0.5, 0.1567], ["In", "1d", 0.5, 0.5, 0.5]], "relaxed_in": "r²SCAN", "starting_structure": "a calculated one from the Alexandria database"}, "values": {"sites": {"Au": {"isomer_shift_mm_per_s": null, "quadrupole_splitting_mm_per_s": -0.07, "Vzz_1e21_V_per_m2": -0.68, "asymmetry": 0, "Vzz_axis": "along c"}}}, "ground_state": {"method": "r²SCAN", "program": "dft", "energy_above_hull_meV_per_atom": 40, "magnetic_order": "none"}, "notes_on_the_results": {"notes": ["The parameters are for atoms at rest. Velocities are for the γ ray of 77.3 keV. The splitting has the sign of eQVzz, for the ground level's tabulated quadrupole moment Q of +547 mb (Stone, IAEA, INDC(NDS)-0833, 2021).", "At Au the isomer shift comes out as +7.34 mm/s.", "At Au, a coarser mesh of k-points changes the quadrupole splitting by 0.01 mm/s.", "By Löwdin's projections in the DFT code, Au's d orbitals hold 9.73 electrons, and dxy + dx²−y² − (dxz + dyz)/2 − dz² is 0.00, with z along the axis of Vzz. These counts move charge from anions to cations, so they compare only between sites with like neighbours, and to about 0.03 electron. A positive imbalance makes Vzz more positive, but uneven p orbitals, which aren't counted, often outweigh it.", "The isomer shift is against a source in Pt, from the density at the nucleus by a straight line that is fitted to the measured shifts of 12 sites. It misses those by nearly a fifth of their range, so the shift isn't given as a value."]}, "run_times": {"this_property": ["r²SCAN single point with electric field gradients (6 atoms, 1,936 k-points): 40 s on 4 vCPUs (Intel Xeon).", "r²SCAN single point with electric field gradients on a coarser k-mesh as a check (6 atoms, 968 k-points): 45 s on 4 vCPUs (Intel Xeon).", "r²SCAN single point (6 atoms, 486 k-points): 19 s on 4 vCPUs (AMD EPYC).", "Together these used 6.9 vCPU-minutes."]}}